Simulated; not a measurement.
{"material": "amorphous SiO₂/largely crystalline HfO₂ with an oxide layer of 50% Lu and 50% Mo", "family": "dipole layers between amorphous silica and largely crystalline hafnia", "design": {"dopant": "Lu", "codopant": "Mo", "share": 50}, "added_cations_1e14_per_cm2": {"Lu": 3.63, "Mo": 3.63}, "method": "Learned potentials made this structure. NEP89 quenched the two films, and PET-MAD relaxed them, and then, with every mass set to 25 u, melted the middle of the stack at 5000 K, held it at 3200 K for 4.5 ps, cooled it to 1400 K in 9 ps and then to 100 K, and relaxed it. r²SCAN in our DFT code at 500 eV (PAW, Γ point, dipole correction) then relaxed it for up to 12 steps, towards 0.12 eV/Å. Atoms tagged 0 stayed where the potentials put them, and those tagged 2 moved as one body. The undoped stacks' and crystalline oxides' values were calculated beforehand in our DFT code, with the same PAW files. A threshold shift is the vacuum step of a blank, which is the same stack with a layer of HfO₂, less this stack's.", "check_against_measurements": {"summary": "This method missed its check against measured shifts twice. At first, against the stack with no layer, only three of La, Al, Y, Mg and Sc had the right sign, where four were asked. The blank was brought in after that, and Ti, Ta, Sr and three lanthanides were tried, the last with Y standing in for them in the melt. Differences between layers were then 0.32 V off (root mean square), where 0.25 was allowed and predicting no change gives 0.44. Against the blank, ten of the 11 shifts were too negative, and two of the three measured as positive weren't reproduced. The most negative shift was about twice the largest reported for it, and for the four new elements with negative measured shifts, differences were no better than predicting none. So the check supports a large change's direction, and not its size. Most measured doses are unknown, and two values are inferred from abstracts. The other elements, and the gap, thickness and energy, are unchecked.", "properties": {"threshold shift": {"bar": "missed, with differences between layers 0.32 V off, where 0.25 was allowed and predicting no change gives 0.44, and two of three measured positive shifts not reproduced", "least_change_taken_as_resolved": "0.75 V"}}}, "limits": "There is no silicon channel, gate metal or fixed charge, and the layer was put at the interface by hand. The potentials have no explicit long-range electrostatics. PET-MAD's energies favour large dipoles more than r²SCAN's do, so it probably exaggerates differences between layers. The slab's free faces can set its gap. The melt's height is fixed by an assumed volume for each oxide, which the added thickness mostly repeats.", "zero_of_the_shifts": "The blank only adds HfO₂ to HfO₂, which should shift nothing, yet its vacuum step lies 0.26 ± 0.05 V from that of the stack with no layer, for an unknown cause. So the zero of these shifts is unsure by about that much, and those from the blank were mostly more negative than the measured ones. This layer's mean shift is negative from the blank and positive from the stack with no layer, so the calculation doesn't show which way it moves a threshold.", "cells": 127, "threshold_shift_V": {"mean": -0.122, "standard_error": 0.081}, "added_thickness_angstrom": {"mean": 3.494, "standard_error": 0.026}, "slab_gap_r2SCAN_plus_HSE06_opening_eV": {"mean": 3.306, "standard_error": 0.051}, "energy_per_cation_from_crystalline_oxide_eV": {"mean": -0.1, "standard_error": 0.036}, "single_cells_shifts_V": [0.05, 0.02, -0.67, -0.99, 0.46, 0.73, 0.34, -1.62, -0.36, -1.74, 0.5, -0.38, 0.33, -0.12, 0.47, -1.24, -0.73, -1.12, 1.02, 1.02, 0.31, -0.61, 1.73, -0.46, -2.0, 0.05, -0.83, -0.2, -2.24, -0.3, 1.19, -0.71, -2.68, -0.42, 0.49, -0.91, -0.95, 0.05, 0.35, -0.17, -0.19, 1.53, 0.46, -0.53, 0.45, -0.12, 0.65, 1.65, 0.58, -0.13, -0.84, -1.07, -0.43, -0.72, 0.75, 1.02, -0.42, 0.03, -0.4, -0.75, -1.85, 0.64, 1.4, 0.12, -0.39, -0.89, 0.64, -1.1, -2.07, -0.09, -0.63, 1.19, 1.15, 0.19, 0.72, -1.79, -0.85, -0.95, -0.32, 1.02, -0.31, -0.01, -0.52, -0.67, 2.34, -0.54, -0.16, 1.36, -0.83, -0.07, -0.02, -1.26, 0.07, -0.8, 0.23, 0.19, 0.36, 0.8, -1.51, -0.56, -1.29, 0.33, 0.43, -0.27, -0.45, -0.66, 1.25, -0.03, -0.11, -1.74, -0.75, -0.07, 1.22, 1.38, -0.03, -0.32, 0.31, -1.04, 0.19, -0.24, -0.98, 1.68, 0.1, 0.7, 0.2, 1.3, -0.1], "report": "Means over 127 cells, each ± its standard error. Learned potentials melted, quenched and relaxed them, and r²SCAN relaxed their middles further.\nLeft out: 1 because the gap was under 0.2 eV.\nThreshold shift from the blank: −0.12 ± 0.08 V. Single cells scatter by 0.91 V, with quartiles of −0.71, −0.12 and +0.46 V.\nThat is a dipole of −0.04 ± 0.03 D for each added cation, counted positive where the hafnia's side is positive.\nFrom the stack with no layer, the shift would be +0.15 ± 0.09 V. The check against measurements didn't settle which zero is better. The two zeros give opposite signs here.\nFormal ionic charges on the same atoms, with no electronic screening, would give +0.65 ± 0.36 V from the blank.\nIn 4 of the cells, HSE06 at fixed atoms moves the shift by −0.00 ± 0.01 V. That isn't included.\nNo measured shift was compared for Lu.\nNo measured shift was compared for Mo.\nLu: effective coordination number 5.2, with Lu–O bonds of 2.20 Å. Of its oxygens, 35% also bind Si and 43% Hf. Its depths have a standard deviation of 2.1 Å.\nMo: effective coordination number 4.1, with Mo–O bonds of 1.79 Å. Of its oxygens, 13% also bind Si and 45% Hf. Its depths have a standard deviation of 1.6 Å.\nAgainst the stack with no layer, Si–O–Si bridges change by −0.4 ± 0.2 a cell, and oxygens on just one Si by +0.8 ± 0.4. Against the blank, whose HfO₂ itself opens about two bridges, they change by +1.7 ± 0.2 and −3.3 ± 0.3.\nThickness added to the stack with no layer: +3.49 ± 0.03 Å. The melt was held 3.36 Å taller, by an assumed 46.4 Å³ for each added cation with its oxygen, so this thickness mostly repeats an input.\nGap of the whole slab: 3.31 ± 0.05 eV, against 5.09 in the blank. It is r²SCAN's mean of 2.21 eV, plus the 1.09 eV that HSE06 adds in 4 of the cells.\nIn r²SCAN the highest filled state lies 92% on O, with 32% in the two unmelted outer layers. In r²SCAN the lowest empty state lies 58% on Mo, 38% on O, with 0% in the two unmelted outer layers. A state's shares are as our DFT code divides it among the atoms, and another division would give other shares.\nEnergy to take in a cation from Lu₂O₃ (space group 206, relaxed in r²SCAN in VASP) and MoO₃ (space group 52, relaxed in r²SCAN in VASP): −0.10 ± 0.04 eV. It includes what the fast quench leaves in the glass.\nr²SCAN's root mean square force on the melted atoms was 0.21 eV/Å before it relaxed them. The largest force left in a cell has a median of 0.10 eV/Å, and is at most 1.54.", "run_times": ["melt and quench of 2 cells with the learned potential PET-MAD, 64 runs (170 atoms): 2,502 to 6,261 s each on 4 vCPUs (AMD EPYC, Intel Xeon).", "r²SCAN relaxation in our DFT code, 128 runs (170 atoms): 121 to 1,230 s each on 16 vCPUs (AMD EPYC, Intel Xeon).", "HSE06 single point in our DFT code, 4 runs (170 atoms): 420 to 879 s each on 16 vCPUs (AMD EPYC)."]}